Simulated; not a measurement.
{"formula": "RuAsSe", "space_group": "P2_1", "property": "effective masses", "method": {"name": "r²SCAN without spin–orbit coupling or phonons, as the bare bands' conductivity masses, averaged over each edge's carriers at 300 K", "program": "The DFT code and BoltzTraP2 26.3.1", "known_error": "We have no test on the edges of a gap that may lie between d levels, whose masses depend strongly on the functional."}, "notes": ["A carrier's mass is the harmonic mean over directions.", "The distance to the next band is the least at one k-point, among the states within 0.1 eV of the edge.", "Coordinates of k are in the reciprocal axes of the conventional cell."], "caution": "Some of these results are doubtful; see the notes after them.", "values": {"electron_mass_mₑ": 1.1, "electron_masses_by_direction_mₑ": {"along b": 0.71, "at 4° from the normal to the ab plane": 1.5, "at 4° from a": 1.7}, "electron_density_of_states_mass_mₑ": 4.6, "effective_density_of_conduction_states_at_300_K_per_cm3": 2.4e+20, "conduction_bottom_at": "near k = (0.24, 0.4, −0.48)", "distance_to_the_next_conduction_band_eV": 0.0, "hole_mass_mₑ": 1.2, "hole_masses_by_direction_mₑ": {"at 14° from a": 0.61, "along b": 1.6, "at 14° from the normal to the ab plane": 4.5}, "hole_density_of_states_mass_mₑ": 1.5, "effective_density_of_valence_states_at_300_K_per_cm3": 4.6e+19, "valence_top_at": "zone-boundary point k = (0.5, 0, 0)", "distance_to_the_next_valence_band_eV": 0.21}, "structure": {"cell": {"a": 6.12, "b": 6.09, "c": 6.201, "beta": 112.98}, "sites": [["Ru", "2a", 0.2243, 0, 0.4571], ["Ru", "2a", 0.2247, 0.4985, 0.9591], ["As", "2a", 0.1553, 0.1397, 0.0737], ["As", "2a", 0.3501, 0.6332, 0.3758], ["Se", "2a", 0.1603, 0.3748, 0.5672], ["Se", "2a", 0.3461, 0.8808, 0.8799]], "relaxed_in": "r²SCAN", "starting_structure": "a calculated one from the Open Quantum Materials Database"}, "ground_state": {"method": "r²SCAN", "program": "dft", "energy_above_hull_meV_per_atom": 33, "magnetic_order": "none"}, "notes_on_the_results": {"notes": ["HSE06 puts the conduction bottom at Γ, so the electrons' masses may differ from these.", "The remaining notes are on the crystal's structure and ground state.", "The crystal lies 33 meV per atom above another structure of this formula, one from our own calculations in space group P2_1/c.", "At its size, the gap in r²SCAN is typically 20 to 40% too narrow, by our tests, and can be under half the real one."]}, "run_times": {"this_property": ["r²SCAN single point with band energies, 3 runs (12 atoms, 48 k-points): from 10 s (bands at 1 k-point) to 35 s (bands at 75 k-points) on 4 vCPUs (AMD EPYC), summing to 75 s.", "r²SCAN single point with band energies, 4 runs (12 atoms, 48 k-points): from 23 s (bands at 293 k-points) to 32 s (bands at 261 k-points) on 16 vCPUs (AMD EPYC), summing to 1.8 min.", "BoltzTraP2, band interpolation and Boltzmann transport (12 atoms, 6 bands, 622 irreducible k-points): 36 s on 4 vCPUs (AMD EPYC).", "Together these used 37 vCPU-minutes."]}}